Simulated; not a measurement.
{"step": "CHC(C)O* → CC(C)O* + H*", "face": "Mo(111)", "about": "Part of a network of reactions for the thermal atomic layer deposition of Mo on itself. The slab was cut from the crystal at rev-vdW-DF2's lattice (a = 3.149 Å), and is 9.7 Å thick, with its lowest 50% of atoms held. In rev-vdW-DF2 its surface energy is 8% above that of the lowest face that was tried, (110). In rev-vdW-DF2's tests of this slab with Cl, CO and an adatom, a finer k-mesh than the energies' moved an energy of adsorption by up to 0.03 eV (1.5%), a wider cell (where the site was the same) by 0.010 eV (0.6%), and more held layers by 0.06 eV (3.7%), where the percentages are of those energies' mean size.", "method": "Plane-wave PAW DFT in our DFT code. rev-vdW-DF2 made the structures and vibrations, from starts that learned potentials proposed, and r²SCAN+rVV10, optB88-vdW and RPBE are single points on those structures. optB88-vdW is close kin to rev-vdW-DF2, so their agreement shows little, and RPBE has no dispersion, so it binds large fragments too weakly. A star marks what is adsorbed. Each fragment is alone in its cell on a clean face, where a film that grows is crowded and rough. Energies are electronic, with no zero-point energy unless they say so. The slab is Mo84, with its lowest 42 atoms held, in a cell of 1.20 nm² by 25 Å, with a dipole correction. Its k-mesh is 2×2 shifted for structures and 3×3 shifted for energies, which are extrapolated from a Gaussian smearing of 0.2 eV. Each energy had a search for lower electronic states. rev-vdW-DF2's also tested for a magnet, and the other methods have spin only where it found one. Wavenumbers are with the slab held still, so by the reduced mass the stretch of a bond to one of its atoms is too low, by up to about half where that atom is much the lighter. Reactants and products are each at their lowest found, and apart, from runs that aren't among those timed here. Atoms count as bonded within 1.22 times the sum of their covalent radii plus 0.1 Å, and hollows of different stacking aren't told apart.", "search": "The learned potential PET-MAD began 18 scans and 40 guesses with the bonds half made, and refined the lowest, which it also tried at 24 other places. Another learned potential climbed from 32 copies of the lowest tops. DFT tried 2 of the lowest paths, and a lower one may exist. Moves between sites and conformers are taken to be faster than the step. One calculator jumped between all these structures, which is the likely cause of any warning on its trajectory's energy.", "known_errors": ["Against 15 barriers of small molecules on Ru, Rh, Ir and NiAl, derived from measurements (three are those of functionals that match molecular beams, one of them RPBE), the mean absolute error was 0.41 eV (46% of the mean size) in rev-vdW-DF2, 0.50 (55%) in r²SCAN+rVV10, 0.35 (39%) in optB88-vdW and 0.16 (18%) in RPBE. On average rev-vdW-DF2 put the 7 from the gas 0.56 eV (77%) too low, the 5 splittings on the surface 0.29 eV (31%) too low and the 3 recombinations 0.28 eV (22%) too high. In rev-vdW-DF2, 29 differences between them of over 0.2 eV (0.87 on average) were 58% off, and 86% had the right sign. So rev-vdW-DF2 missed our pass mark (0.2 eV and 25%, with differences under 50% off and 85% right in sign). RPBE met it. Trends between faces are barely tested. No measured case had a halogen, a precursor or a large ligand, or was on Mo or a silicide.", "A random 162 steps were searched again on PET-MAD alone, about three times as hard and from another seed. In rev-vdW-DF2 its top was over 0.1 eV lower (about 14% of a typical barrier) in 24, and that much higher in 11. Only 10 of the lower ones were converged saddles that lead to the products, and those were at most 0.5 eV lower.", "As a test of the program alone, VASP made r²SCAN+rVV10 single points on the same structures for 1099 steps of smaller fragments without spin. Its barriers differed from our DFT code's by a mean 0.004 eV (0.6% of their mean size), and by at most 0.03."], "outcome": "The top is a saddle that was converged on DFT's forces, with a negative curvature along its mode. DFT relaxations from its two sides gave the structures before and after it. Those could stop at 0.05 eV/Å, so either may be a shelf and no true minimum.", "top_above_the_reactants_eV": {"rev-vdW-DF2": 1.23, "r²SCAN+rVV10": 1.25, "optB88-vdW": 1.27, "RPBE": 1.36, "range": "0.13 eV, 10% of their mean size (0.04 eV without RPBE)"}, "reaction_energy_eV": {"rev-vdW-DF2": 0.38, "r²SCAN+rVV10": 0.3, "optB88-vdW": 0.39, "RPBE": 0.46, "range": "0.16 eV, 42% of their mean size (0.09 eV without RPBE)", "signs": "agree"}, "rates": {"about": "By transition-state theory, at kT/h over the highest in free energy of the top and the two sides, with no tunnelling, diffusion or count of equivalent paths. Where two fragments meet, a constant is per site, and is to be multiplied by both coverages. The adsorbate's atoms vibrate harmonically on a rigid slab, with imaginary modes and those under 50 cm⁻¹ raised to that, which understates the entropy of what is loosely bound.", "°C": [200, 300, 400], "forward": {"rev-vdW-DF2_zero_point_change_to_the_top_eV": -0.12, "rev-vdW-DF2_prefactor_over_the_top_at_300_°C_per_s": "7.2e+12", "log10_rate_constant_per_s": {"rev-vdW-DF2": [1.1, 3.2, 4.6], "r²SCAN+rVV10": [0.8, 3.0, 4.5], "optB88-vdW": [0.6, 2.8, 4.3], "RPBE": [-0.3, 2.0, 3.7], "range": [1.4, 1.2, 0.9], "range_without_RPBE": [0.5, 0.4, 0.3]}}, "backward": {"rev-vdW-DF2_zero_point_change_to_the_top_eV": -0.02, "rev-vdW-DF2_prefactor_over_the_top_at_300_°C_per_s": "5.5e+12", "log10_rate_constant_per_s": {"rev-vdW-DF2": [3.8, 5.4, 6.5], "r²SCAN+rVV10": [2.8, 4.6, 5.8], "optB88-vdW": [3.5, 5.1, 6.3], "RPBE": [3.3, 5.0, 6.2], "range": [1.0, 0.8, 0.7], "range_without_RPBE": [1.0, 0.8, 0.7]}}}, "in_rev-vdW-DF2": {"apart": {"CHC(C)O*": "C to 4 Mo; C to 2 Mo; C to 3 Mo; O to 2 Mo", "CC(C)O*": "C to 4 Mo (×2); C to 2 Mo; O to 2 Mo", "H*": "H to 2 Mo"}, "along_the_path": {"before": {"eV_against_the_top_on_the_structures_mesh": -1.19, "parting_C3–H4_Å": 1.1, "bonded": "C to 4 Mo; C to 2 Mo; C to 3 Mo; O to 2 Mo"}, "top": {"eV_against_the_top_on_the_structures_mesh": 0.0, "parting_C3–H4_Å": 1.6, "bonded": "C to 4 Mo; C to 2 Mo; C to 3 Mo; H to 2 Mo; O to 2 Mo"}, "after": {"eV_against_the_top_on_the_structures_mesh": -0.73, "parting_C3–H4_Å": 3.02, "bonded": "C to 4 Mo (×2); C to 2 Mo; H to 3 Mo; O to 2 Mo"}}, "at_the_top": {"bonds_to_the_slab_Å": {"C1–Mo(s)": [2.05, 2.24, 2.27, 2.32], "C2–Mo(s)": [2.34, 2.56], "C3–Mo(s)": [1.99, 2.2, 2.41], "H4–Mo(s)": [1.85, 2.08], "O5–Mo(s)": [2.19, 2.2]}, "own_bonds_Å": {"C1–C2": 1.42, "C2–C3": 1.42, "C2–O5": 1.39}, "bader_charge_e": -2.44, "bader_charges_e": {"C1": -0.89, "C2": 0.4, "C3": -0.66, "H4": -0.21, "O5": -1.08}, "work_function_eV": {"clean": 4.27, "with_it": 4.43}, "d_band_centre_of_the_bonded_atoms_when_clean_eV": -0.17, "largest_move_of_a_slab_atom_Å": 0.35, "wavenumbers_cm-1": "878i 243 280 310 355 397 439 579 611 629 766 926 1186 1310 1393", "structure_Å": "C1 0.00 0.00 0.56; C2 -1.12 -0.75 0.99; C3 -1.14 -2.14 0.76; H4 0.39 -2.56 1.04; O5 -2.31 -0.08 1.29; Mo(s) -0.83 -0.95 -1.32; Mo(s) 1.03 1.24 -0.70; Mo(s) -1.61 1.58 0.05; Mo(s) 1.74 -1.32 0.05; Mo(s) 0.07 -3.43 -0.56; Mo(s) -2.72 -3.11 0.04; Mo(s) -3.46 -0.37 -0.55"}}, "run_times": ["a search for a fragment's poses with the learned potential PET-MAD (89 atoms): 634 s on 16 vCPUs (Intel Xeon).", "a search for a step's saddles with the learned potential PET-MAD (89 atoms): 417 s on 16 vCPUs (AMD EPYC).", "rev-vdW-DF2 search for a saddle and its ends in our DFT code, with the learned potential PET-MAD choosing the steps (89 atoms): 1,001 s on 16 vCPUs (AMD EPYC).", "rev-vdW-DF2 relaxation of a slab in our DFT code (84 atoms): 71 s on 16 vCPUs (Intel Xeon).", "rev-vdW-DF2 single point on a slab in our DFT code, with a search for lower electronic states, 3 runs (84 to 89 atoms): 55 to 1,288 s each on 16 vCPUs (AMD EPYC, Intel Xeon).", "r²SCAN+rVV10 single point on a slab in our DFT code, with a search for lower electronic states, 2 runs (84 to 89 atoms): 183 to 218 s each on 16 vCPUs (AMD EPYC).", "optB88-vdW single point on a slab in our DFT code, with a search for lower electronic states, 2 runs (84 to 89 atoms): 81 to 116 s each on 16 vCPUs (Intel Xeon).", "RPBE single point on a slab in our DFT code, with a search for lower electronic states, 2 runs (84 to 89 atoms): 76 to 168 s each on 16 vCPUs (AMD EPYC, Intel Xeon).", "searches for saddles and their ends with a learned potential, and not DFT (89 atoms): 19 s on one shared H100.", "rev-vdW-DF2 force constants of an adsorbate by finite differences in our DFT code (89 atoms): 2,045 s on 16 vCPUs (Intel Xeon)."]}